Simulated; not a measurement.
{"formula": "La4CuO7", "space_group": "C2/m", "property": "shifts of the vibrations at Γ with pressure", "method": {"name": "harmonic modes at Γ, from force constants by displacements in r²SCAN, in cells with 2% less and more volume, with the shape and atoms relaxed, in the same magnetic order", "program": "The DFT code, with our own scripts for the modes and their slopes", "known_error": "We haven't tested a magnet's slopes against measurement, but in 14 insulators without moments, half of 62 measured slopes, all under 10 cm⁻¹ per GPa, were met within 0.4."}, "notes": ["A Grüneisen parameter is −d ln ν/d ln V, and a slope is that times the frequency over the bulk modulus, both at zero pressure and 0 K.", "In our tests, two codes' Grüneisen parameters differed by up to 0.15 for lines above 170 cm⁻¹, and mostly by up to 0.4 for those from 90 to 150, and none under 90 was compared. For a line near 90 cm⁻¹ that pressure softens fast, they were −5.9 and −4.4.", "Polar modes are taken at their transverse frequencies.", "The magnetic order lowers the symmetry, and so splits some lines. Their means are given.", "The cell's angles change too, so the axes' changes needn't add up to the volume's.", "The remaining notes are on the crystal's structure and ground state.", "r²SCAN can choose the wrong magnetic order, or give one to a crystal that really has none."], "caution": "The crystal's structure or ground state is in some doubt; see the notes after the results.", "values": {"highest_mode_slope_cm-1_per_GPa": 4.3, "highest_mode_gruneisen_parameter": 1.01, "least_gruneisen_parameter_of_modes_from_50_cm-1": 0.89, "modes": [{"frequency_cm-1": 82, "symmetry": "Ag", "allowed_in": "Raman", "gruneisen_parameter": 1.5, "slope_cm-1_per_GPa": 1.0, "kinetic_energy_and_motion": "La 96%"}, {"frequency_cm-1": 101, "symmetry": "Bg", "allowed_in": "Raman", "gruneisen_parameter": 1.8, "slope_cm-1_per_GPa": 1.4, "kinetic_energy_and_motion": "La 97%"}, {"frequency_cm-1": 101, "symmetry": "Au", "allowed_in": "infrared", "gruneisen_parameter": 2.4, "slope_cm-1_per_GPa": 2.0, "kinetic_energy_and_motion": "La 82%"}, {"frequency_cm-1": 108, "symmetry": "Bu", "allowed_in": "infrared", "gruneisen_parameter": 5.5, "slope_cm-1_per_GPa": 4.8, "kinetic_energy_and_motion": "Cu 48%, O 30%, La 22%"}, {"frequency_cm-1": 119, "symmetry": "Bg", "allowed_in": "Raman", "gruneisen_parameter": 1.4, "slope_cm-1_per_GPa": 1.3, "kinetic_energy_and_motion": "La 98%"}, {"frequency_cm-1": 124, "symmetry": "Ag", "allowed_in": "Raman", "gruneisen_parameter": 1.3, "slope_cm-1_per_GPa": 1.3, "kinetic_energy_and_motion": "La 93%"}, {"frequency_cm-1": 129, "symmetry": "Bu", "allowed_in": "infrared", "gruneisen_parameter": 1.5, "slope_cm-1_per_GPa": 1.5, "kinetic_energy_and_motion": "La 79%"}, {"frequency_cm-1": 142, "symmetry": "Au", "allowed_in": "infrared", "gruneisen_parameter": 2.0, "slope_cm-1_per_GPa": 2.3, "kinetic_energy_and_motion": "Cu 44%, La 33%, O 23%"}, {"frequency_cm-1": 162, "symmetry": "Ag", "allowed_in": "Raman", "gruneisen_parameter": 2.5, "slope_cm-1_per_GPa": 3.2, "kinetic_energy_and_motion": "La 82%, O 18%"}, {"frequency_cm-1": 171, "symmetry": "Bu", "allowed_in": "infrared", "gruneisen_parameter": 1.78, "slope_cm-1_per_GPa": 2.5, "kinetic_energy_and_motion": "La 42%, Cu 40%, O 17%"}, {"frequency_cm-1": 186, "symmetry": "Ag", "allowed_in": "Raman", "gruneisen_parameter": 2.15, "slope_cm-1_per_GPa": 3.2, "kinetic_energy_and_motion": "La 84%, O 16%"}, {"frequency_cm-1": 189, "symmetry": "Bu", "allowed_in": "infrared", "gruneisen_parameter": 1.05, "slope_cm-1_per_GPa": 1.6, "kinetic_energy_and_motion": "La 70%, Cu 21%"}, {"frequency_cm-1": 222, "symmetry": "Ag", "allowed_in": "Raman", "gruneisen_parameter": 2.16, "slope_cm-1_per_GPa": 3.9, "kinetic_energy_and_motion": "O 82%, La 18%"}, {"frequency_cm-1": 225, "symmetry": "Bu", "allowed_in": "infrared", "gruneisen_parameter": 2.59, "slope_cm-1_per_GPa": 4.7, "kinetic_energy_and_motion": "O 86%"}, {"frequency_cm-1": 255, "symmetry": "Bu", "allowed_in": "infrared", "gruneisen_parameter": 1.72, "slope_cm-1_per_GPa": 3.6, "kinetic_energy_and_motion": "O 90%"}, {"frequency_cm-1": 271, "symmetry": "Bu", "allowed_in": "infrared", "gruneisen_parameter": 1.28, "slope_cm-1_per_GPa": 2.8, "kinetic_energy_and_motion": "O 70%, Cu 20%"}, {"frequency_cm-1": 277, "symmetry": "Au", "allowed_in": "infrared", "gruneisen_parameter": 1.76, "slope_cm-1_per_GPa": 4.0, "kinetic_energy_and_motion": "O 71%, Cu 26%"}, {"frequency_cm-1": 279, "symmetry": "Bg", "allowed_in": "Raman", "gruneisen_parameter": 1.95, "slope_cm-1_per_GPa": 4.4, "kinetic_energy_and_motion": "O 100%"}, {"frequency_cm-1": 298, "symmetry": "Ag", "allowed_in": "Raman", "gruneisen_parameter": 0.98, "slope_cm-1_per_GPa": 2.4, "kinetic_energy_and_motion": "O 83%, La 17%"}, {"frequency_cm-1": 322, "symmetry": "Au", "allowed_in": "infrared", "gruneisen_parameter": 1.61, "slope_cm-1_per_GPa": 4.2, "kinetic_energy_and_motion": "O 88%"}, {"frequency_cm-1": 326, "symmetry": "Ag", "allowed_in": "Raman", "gruneisen_parameter": 1.54, "slope_cm-1_per_GPa": 4.1, "kinetic_energy_and_motion": "O 97%"}, {"frequency_cm-1": 336, "symmetry": "Bg", "allowed_in": "Raman", "gruneisen_parameter": 1.84, "slope_cm-1_per_GPa": 5.0, "kinetic_energy_and_motion": "O 96%"}, {"frequency_cm-1": 337, "symmetry": "Bu", "allowed_in": "infrared", "gruneisen_parameter": 1.34, "slope_cm-1_per_GPa": 3.7, "kinetic_energy_and_motion": "O 96%"}, {"frequency_cm-1": 374, "symmetry": "Bu", "allowed_in": "infrared", "gruneisen_parameter": 1.23, "slope_cm-1_per_GPa": 3.7, "kinetic_energy_and_motion": "O 90%"}, {"frequency_cm-1": 387, "symmetry": "Au", "allowed_in": "infrared", "gruneisen_parameter": 1.37, "slope_cm-1_per_GPa": 4.3, "kinetic_energy_and_motion": "O 98%"}, {"frequency_cm-1": 408, "symmetry": "Bg", "allowed_in": "Raman", "gruneisen_parameter": 1.09, "slope_cm-1_per_GPa": 3.6, "kinetic_energy_and_motion": "O 99%"}, {"frequency_cm-1": 419, "symmetry": "Ag", "allowed_in": "Raman", "gruneisen_parameter": 0.89, "slope_cm-1_per_GPa": 3.0, "kinetic_energy_and_motion": "O 98%"}, {"frequency_cm-1": 440, "symmetry": "Au", "allowed_in": "infrared", "gruneisen_parameter": 1.62, "slope_cm-1_per_GPa": 5.8, "kinetic_energy_and_motion": "O 96%; stretches Cu–O"}, {"frequency_cm-1": 442, "symmetry": "Bu", "allowed_in": "infrared", "gruneisen_parameter": 1.17, "slope_cm-1_per_GPa": 4.2, "kinetic_energy_and_motion": "O 93%"}, {"frequency_cm-1": 469, "symmetry": "Bu", "allowed_in": "infrared", "gruneisen_parameter": 0.91, "slope_cm-1_per_GPa": 3.5, "kinetic_energy_and_motion": "O 97%"}, {"frequency_cm-1": 489, "symmetry": "Ag", "allowed_in": "Raman", "gruneisen_parameter": 1.23, "slope_cm-1_per_GPa": 4.9, "kinetic_energy_and_motion": "O 99%; stretches Cu–O"}, {"frequency_cm-1": 524, "symmetry": "Bu", "allowed_in": "infrared", "gruneisen_parameter": 1.32, "slope_cm-1_per_GPa": 5.6, "kinetic_energy_and_motion": "O 82%, Cu 17%; stretches Cu–O"}, {"frequency_cm-1": 525, "symmetry": "Ag", "allowed_in": "Raman", "gruneisen_parameter": 1.01, "slope_cm-1_per_GPa": 4.3, "kinetic_energy_and_motion": "O 96%"}], "bulk_modulus_GPa": 123, "percent_change_of_axes_for_1_percent_of_volume": {"a": 0.19, "b": 0.24, "c": 0.49}}, "structure": {"cell": {"a": 13.37, "b": 4.047, "c": 9.219, "beta": 133.11}, "sites": [["La", "4i", 0.2551, 0, 0.8482], ["La", "4i", 0.4177, 0, 0.6185], ["Cu", "2a", 0, 0, 0], ["O", "2b", 0, 0.5, 0], ["O", "4i", 0.0823, 0, 0.894], ["O", "4i", 0.2046, 0, 0.5559], ["O", "4i", 0.3669, 0, 0.2987]], "relaxed_in": "r²SCAN", "starting_structure": "a calculated one, made by putting other elements into a structure from the Materials Project or the Crystallography Open Database and relaxing it with the learned potential PET-OMat"}, "ground_state": {"method": "r²SCAN", "program": "dft", "energy_above_hull_meV_per_atom": 0, "magnetic_order": "antiferromagnetic"}, "notes_on_the_results": {"notes": ["A separate calculation of its harmonic spectrum, by frozen waves, found no imaginary mode at its own wavevectors.", "The remaining notes are on the crystal's structure and ground state.", "Without a U, the gap in r²SCAN of a compound with moments on an open d shell can be several times too narrow."]}, "run_times": {"this_property": ["r²SCAN relaxation in a fixed cell, 9 runs (24 atoms, 112 k-points, spin-polarised): from 52 s (3 steps) to 70 s (5 steps) on 16 vCPUs (AMD EPYC), summing to 9.1 min.", "r²SCAN finite-difference Γ-point phonons with their ground state, 3 runs (24 atoms, 75 k-points, spin-polarised): 13 to 26 min each on 16 vCPUs (AMD EPYC), summing to 55 min.", "Together these used 17 vCPU-hours."]}}